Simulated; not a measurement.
{"reaction": "TiI4 + H2S → TiI3(SH) + HI", "what": "Exchange of I in titanium tetraiodide with H2S, in the gas", "ligands": {"SH": "sulfanyl"}, "about": "Each species is calculated as one uncharged molecule in vacuum, in its lowest form found, whatever its form in a real solid, liquid or vapour. Molecules are chosen to fill series, and some have never been made.", "series": ["Exchange of I in MI4 with H2S, in the gas", "Exchange of X in TiX4 with H2S, in the gas", "Exchange of I in TiI4 with a co-reactant, in the gas"], "method": {"program": "The DFT code, in Gaussian basis sets, with all electrons and scalar relativity (X2C).", "structures": "Shapes, conformers and spins were searched with the learned potential OrbMol-v2. The lowest few of each spin were then relaxed in PBE0-D3(BJ), which also gave the harmonic vibrations. That used x2c-TZVPPall on C and H, and the energies' basis on other atoms.", "energies": "Single points on those structures, each with a search for lower electronic states, in x2c-TZVPPall (quadruple zeta from K on) with added diffuse functions, and with no counterpoise correction. Open shells are unrestricted, and so is a singlet where that lowers it. Each species has the spin that is lowest in ωB97M-V, which is the main method. ωB97M(2) is a double hybrid.", "CCSD(T)": "On restricted Hartree–Fock orbitals, in x2c-TZVPPall, plus MP2's change on going to x2c-QZVPPall with added diffuse functions. Hf to Hg instead have cc-pwCVTZ-PP and cc-pwCVQZ-PP, with core potentials. The valence is correlated, with any shells just under it, and the rest is frozen. It isn't extrapolated to a complete basis.", "thermal_terms": "An ideal gas at 1 bar, of rigid rotors with PBE0-D3(BJ)'s unscaled harmonic vibrations. The entropy of modes under about 100 cm⁻¹ is damped by Grimme's formula. Only one conformer counts, so entropies and free energies of floppy molecules are rough. All the methods share these terms, and the spin–orbit shift.", "charges_and_bond_orders": "Intrinsic charges and spin populations come from the DFT code's own form of intrinsic atomic orbitals, and bond orders are Wiberg–Mayer indices in similar orbitals.", "spin_orbit_coupling": "Its shift is that of self-consistent two-component PBE0, in a triple-zeta basis with spin–orbit core potentials on heavy atoms. A light degenerate radical has its first-order lowering instead, and a free F, Cl or Br atom has its hydride's shift plus that lowering (an atom's from the DFT code's built-in PBE atom)."}, "check_against_measurements": "This reaction counts as unchecked, as the check had too few cases like it. On 30 measured exchange enthalpies (nearly all the mean, per ligand, of replacing all of a centre's halides, methyls or hydrides with HF or water), ωB97M-V is off by a mean of 5 kJ/mol (11%), and passes the marks that were set beforehand.", "check_of_the_search": "Of 139 random reactions that were searched again, with 2.5 times the effort and other random starts, 0 of 263 species and 2 of 32 saddles came out over 4 kJ/mol lower. The largest fall in a barrier was 41 kJ/mol (13%). The reaction enthalpies moved by a mean of 0.1 kJ/mol (0.04%). That leaves out 1 whose repeat hadn't ended.", "products_less_reactants": {"enthalpy_at_298_K_kJ_per_mol": {"ωB97M-V": 40.8, "PBE0-D3(BJ)": 45.4, "r²SCAN-D4": 45.2, "ωB97M(2)": 56.7, "CCSD(T)": 48.3}, "agreement": "The 5 values agree on its sign. They span 16 kJ/mol, or 39% of ωB97M-V's.", "its_parts_kJ_per_mol": {"ωB97M-V electronic energy": 44.6, "spin–orbit shift": 0.9, "PBE0-D3(BJ) zero-point energy": -4.9, "heating to 298 K": 0.2}, "PBE0-D3(BJ)_entropy_at_298_K_J_per_mol_K": 24, "ωB97M-V_Gibbs_energy_at_1_bar_kJ_per_mol": {"298 K": 34, "500 K": 28, "700 K": 21}, "D3(BJ)_dispersion's_part_of_PBE0's_value_kJ_per_mol": 0.8}, "barrier": {"path": "One step, in the reactant's spin, in which one molecule of the co-reactant binds to the centre, and passes a hydrogen to the leaving ligand's donor atom. No other mechanism was searched, and one may be faster. Any complex of the two reactants isn't calculated here. Where a Lewis acid meets a base such as NH3 or H2O, the barrier from their complex can be higher by 100 kJ/mol or more.", "search": "It's the lowest found in 16 tries with the learned potential OrbMol-v2, refined in PBE0-D3(BJ). It was followed downhill to both sides in PBE0-D3(BJ) too.", "check_against_measurements": "This kind of step is unchecked, as the check had no such case. A check on 9 measured activation energies (of β-hydride elimination from alkyls of B, Al and Ga, and of the decay of SiH4, Si2H6 and GeH4) missed its marks, as only 5 gave a saddle in PBE0. With ωB97M-V added for such saddles, 9 of the same cases give one, and ωB97M-V is off by a mean of 10 kJ/mol (6.3%), and most on Si2H6, whose saddle lies under its products. Its changes between like molecules are 83% off, and too few are clear for a verdict.", "from_the_separate_reactants_to_the_saddle_without_tunnelling": {"enthalpy_at_298_K_kJ_per_mol": {"ωB97M-V": 89.9, "PBE0-D3(BJ)": 66.1, "r²SCAN-D4": 68.9, "ωB97M(2)": 98.3, "CCSD(T)": 90.3}, "agreement": "The 5 values agree on its sign. They span 32 kJ/mol, or 36% of ωB97M-V's.", "its_parts_kJ_per_mol": {"ωB97M-V electronic energy": 99.4, "spin–orbit shift": -0.6, "PBE0-D3(BJ) zero-point energy": -6.1, "heating to 298 K": -2.7}, "PBE0-D3(BJ)_entropy_at_298_K_J_per_mol_K": -130, "ωB97M-V_Gibbs_energy_at_1_bar_kJ_per_mol": {"298 K": 129, "500 K": 155, "700 K": 181}, "D3(BJ)_dispersion's_part_of_PBE0's_value_kJ_per_mol": -17.3}, "saddle_in_PBE0-D3(BJ)": {"imaginary_wavenumber_cm⁻¹": 262, "breaking": [{"bond": "S–H", "length_Å": 1.746, "order": 0.36}, {"bond": "Ti–I", "length_Å": 3.271, "order": 0.25}], "forming": [{"bond": "I–H", "length_Å": 1.803, "order": 0.6}, {"bond": "Ti–S", "length_Å": 2.404, "order": 0.74}], "moving_hydrogen's_intrinsic_charge_e": 0.08, "centre's_intrinsic_charge_e": 0.91, "atoms_Å": "Ti 0.000 0.000 0.000; I 0.758 -2.771 1.564; I -0.307 1.984 -1.573; I 0.742 1.181 2.113; I -2.370 -0.918 -0.006; S 1.720 -1.049 -1.311; H 1.445 -2.148 0.018; H 0.798 -1.644 -2.093"}}, "rates": {"method": "Transition-state theory for this one path, with no tunnelling or recrossing, for a free precursor molecule in 100 Pa of the co-reactant. It's capped where the step or its reverse would outrun the collisions of hard spheres 5 Å across. Where the two bind by over about 90 kJ/mol, most of the precursor can be held as their complex, and reacts more slowly than this. It's the forward rate alone, in the high-pressure limit, so a small molecule at a reactor's pressure can be far slower, and a surface far faster. The rates aren't checked against measurements, and an error of 10 kJ/mol changes one 8-fold at 300 °C. The methods share their entropies, whose error can be tenfold too, and isn't in the spread.", "200 °C": {"log10_of_the_rate_per_s": {"ωB97M-V": -6.8, "PBE0-D3(BJ)": -4.1, "r²SCAN-D4": -4.5, "ωB97M(2)": -7.7, "CCSD(T)": -6.8}, "spread_across_methods_in_powers_of_ten": 3.6, "in_ωB97M-V": {"set_by": "the saddle", "ΔH_kJ_per_mol": 92, "log10_of_the_prefactor_of_exp(−ΔH/RT)_per_s": 3.3}}, "300 °C": {"log10_of_the_rate_per_s": {"ωB97M-V": -5.0, "PBE0-D3(BJ)": -2.8, "r²SCAN-D4": -3.1, "ωB97M(2)": -5.7, "CCSD(T)": -5.0}, "spread_across_methods_in_powers_of_ten": 2.9, "in_ωB97M-V": {"set_by": "the saddle", "ΔH_kJ_per_mol": 93, "log10_of_the_prefactor_of_exp(−ΔH/RT)_per_s": 3.5}}, "400 °C": {"log10_of_the_rate_per_s": {"ωB97M-V": -3.7, "PBE0-D3(BJ)": -1.8, "r²SCAN-D4": -2.0, "ωB97M(2)": -4.3, "CCSD(T)": -3.7}, "spread_across_methods_in_powers_of_ten": 2.5, "in_ωB97M-V": {"set_by": "the saddle", "ΔH_kJ_per_mol": 94, "log10_of_the_prefactor_of_exp(−ΔH/RT)_per_s": 3.7}}}, "species": [{"species": "TiI4", "name": "titanium tetraiodide", "formula": "I4Ti", "spin": "singlet", "starts_relaxed": {"by the learned potential": 16, "by DFT, until clearly higher": 3}, "in_PBE0-D3(BJ)": {"bonds_to_the_centre": [{"ligand": "I", "count": 4, "distances_Å": {"Ti–I": 2.528}, "bond_order": 1.17, "relaxed_force_constant_N_per_m": 177, "ligand's_intrinsic_charge_e": -0.21}], "angles_degrees": {"I–Ti–I": [109, 110]}, "centre's_charge_e": {"intrinsic": 0.85, "Bader": 1.71}, "dipole_moment_D": 0.0, "highest_filled_level_eV": -7.77, "orbital_gap_eV": 4.16, "zero_point_energy_kJ_per_mol": 8.7, "entropy_at_298_K_J_per_mol_K": 411, "strongest_harmonic_infrared_bands_[cm⁻¹,km/mol]": [[335, 206]], "atoms_Å": "Ti 0.000 0.000 0.000; I 0.604 -2.451 0.136; I 0.105 0.761 -2.408; I 1.634 1.349 1.380; I -2.341 0.344 0.891"}}, {"species": "H2S", "name": "hydrogen sulfide", "formula": "H2S", "smiles": "S", "spin": "singlet"}, {"species": "TiI3(SH)", "name": "triiodo(sulfanyl)titanium", "formula": "HI3STi", "spin": "singlet", "starts_relaxed": {"by the learned potential": 24, "by DFT, until clearly higher": 3}, "in_PBE0-D3(BJ)": {"bonds_to_the_centre": [{"ligand": "I", "count": 2, "distances_Å": {"Ti–I": 2.54}, "bond_order": 1.11, "relaxed_force_constant_N_per_m": 171, "ligand's_intrinsic_charge_e": -0.25}, {"ligand": "I", "count": 1, "distances_Å": {"Ti–I": 2.526}, "bond_order": 1.19, "relaxed_force_constant_N_per_m": 179, "ligand's_intrinsic_charge_e": -0.21}, {"ligand": "SH", "count": 1, "distances_Å": {"Ti–S": 2.248}, "bond_order": 1.17, "relaxed_force_constant_N_per_m": 217, "ligand's_intrinsic_charge_e": -0.2}], "angles_degrees": {"I–Ti–I": [109, 112], "I–Ti–S": [104, 110]}, "centre's_charge_e": {"intrinsic": 0.9, "Bader": 1.75}, "dipole_moment_D": 0.45, "highest_filled_level_eV": -7.64, "orbital_gap_eV": 4.07, "zero_point_energy_kJ_per_mol": 29.7, "entropy_at_298_K_J_per_mol_K": 434, "strongest_harmonic_infrared_bands_[cm⁻¹,km/mol]": [[163, 24], [333, 151], [416, 31], [512, 45], [2656, 9]], "atoms_Å": "Ti 0.000 0.000 0.000; I 1.824 -0.594 -1.665; I -1.697 1.585 -0.995; I -1.086 -2.129 0.862; S 0.885 1.153 1.715; H 1.686 0.104 2.001"}}, {"species": "HI", "name": "hydrogen iodide", "formula": "HI", "smiles": "I", "spin": "singlet"}], "run_times": ["search over shapes, conformers and spins, with the learned potential OrbMol-v2, 4 runs (2 to 6 atoms): 10 to 30 s each on 4 vCPUs (AMD EPYC).", "PBE0-D3(BJ) relaxations and vibrations, in the DFT code, 2 runs (5 to 6 atoms): 496 to 838 s each on 8 vCPUs (AMD EPYC).", "single points in four functionals, with PBE0's charges and bond orders, in the DFT code, 3 runs (5 to 8 atoms): 117 to 381 s each on 8 vCPUs (AMD EPYC).", "PBE0-D3(BJ) relaxations and vibrations, in the DFT code, 2 runs (2 to 3 atoms): 8 to 9 s each on 4 vCPUs (AMD EPYC).", "single points in four functionals, with PBE0's charges and bond orders, in the DFT code, 2 runs (2 to 3 atoms): 8 to 10 s each on 4 vCPUs (AMD EPYC).", "PBE0 single points without and with spin–orbit coupling, in the DFT code, 4 runs (2 to 6 atoms): 3 to 18 s each on 4 vCPUs (AMD EPYC).", "CCSD(T) in a triple-zeta basis, and MP2 in a quadruple-zeta one, in the DFT code, 3 runs (5 to 8 atoms): 76 to 332 s each on 16 vCPUs (AMD EPYC).", "CCSD(T) in a triple-zeta basis, and MP2 in a quadruple-zeta one, in the DFT code, 2 runs (2 to 3 atoms): 3 to 7 s each on 4 vCPUs (AMD EPYC).", "search for the saddle point, with the learned potential OrbMol-v2 (8 atoms): 82 s on 4 vCPUs (AMD EPYC).", "PBE0-D3(BJ) saddle search and vibrations, in the DFT code (8 atoms): 1,940 s on 8 vCPUs (AMD EPYC).", "PBE0 single points without and with spin–orbit coupling, in the DFT code (8 atoms): 27 s on 8 vCPUs (AMD EPYC)."]}